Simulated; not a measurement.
{"formula": "HgCd3Cl8", "space_group": "R-3m", "property": "point defect", "of": {"defect": "interstitial Hg"}, "method": {"name": "r²SCAN+rVV10 supercell at one k-point, searched from several starting structures in PBEsol, corrected for its size, and set against HSE06's band edges", "program": "VASP 6.6.1, with our DFT code for the band edges and the permittivity, and pydefect 0.10.1 for the correction"}, "notes": ["Charges from +2 to 0 were calculated, in a supercell of 48 atoms whose images lie 10.6 Å apart. There, at one mean-value k-point, away from Γ, VASP relaxed seven defect structures with PBEsol, and then, with r²SCAN+rVV10, the best at each charge that the defect held. A relaxation stops, often at its first step in the second functional, once it is predicted to gain under 4 meV more in the first or 8 meV in the second, and that gain is counted. One that runs out of steps may have up to 50 meV left. The size correction (after Kumagai and Oba) uses a static permittivity of 4.0 to 8.5 by axis.", "By these energies the crystal can't form from Cl₂ at 1000 K and 1 bar (−1.20 eV for Cl), so, of the growths that its competing phases allow, the one that needs the least of that gas is taken, whether or not it is the best. These energies put the crystal 8 meV per atom above its competing phases of other formulas, which is within the functional's error, so it is taken as level with them, which narrows the chemical potentials' range or fixes them. From its element at 0 K, whatever else that would form, it costs 0.42 eV less.", "The remaining notes are on the crystal's structure and ground state.", "The gap of a halide in r²SCAN+rVV10 is typically 25 to 35% too narrow, by our tests."], "caution": "Some of these results are doubtful; see the notes after them.", "values": {"host_band_gap_eV": 3.78, "stable_charges": [2, 1, 0], "further_charges_may_be_stable": true, "transition_levels": [{"charges": "+2/+1", "above_valence_band_eV": 2.24, "below_conduction_band_eV": 1.54}, {"charges": "+1/0", "above_valence_band_eV": 2.38, "below_conduction_band_eV": 1.39}], "formation_energy_with_fermi_level_at_valence_band_top_eV": {"+2": -2.59, "+1": -0.35, "0": 2.04}, "formation_energy_with_fermi_level_in_mid_gap_eV": 1.19, "growth_for_these_energies": {"chemical_potentials_from_elements_at_0_K_eV": {"Hg": -0.42}, "in_equilibrium_with": ["the phases into which the crystal would decompose, in its place", "solid HgCl₂ from the Materials Project", "solid HgCl from the Materials Project"]}, "unpaired_electrons": {"+2": 0, "+1": 1, "0": 0}, "capture_of_a_carrier": {"charge_before": 1, "captures": "hole", "zero_phonon_line_eV": 2.24, "relaxation_energy_eV": 0.6, "mean_phonon_energy_meV": 26, "huang_rhys_factor": 23.0, "classical_barrier_to_nonradiative_capture_eV": 1.1, "emission_peak_if_radiative_eV": 1.63, "emission_width_at_300_K_eV": 0.43}}, "structure": {"cell": {"a": 7.7, "c": 17.432}, "sites": [["Hg", "3a", 0, 0, 0], ["Cd", "9e", 0.5, 0, 0], ["Cl", "6c", 0, 0, 0.2511], ["Cl", "18h", 0.1641, 0.8359, 0.5838]], "relaxed_in": "r²SCAN+rVV10", "starting_structure": "a calculated one from the Alexandria database"}, "ground_state": {"method": "r²SCAN+rVV10", "program": "our DFT code", "energy_above_hull_meV_per_atom": 8, "magnetic_order": "none"}, "notes_on_the_results": {"notes": ["Aligned by the mean electrostatic potential, HSE06's valence-band top lies 0.55 eV below r²SCAN+rVV10's, and its conduction-band bottom 0.35 eV above r²SCAN+rVV10's, whose gap is 2.88 eV with the supercell's settings. These values leave out spin–orbit coupling, which narrows the ground state's gap by 0.04 eV. Unless it is said below, a deep level stays put while those edges move, so its depth changes by that edge's shift.", "At a charge of +2, it has 6 Cl at 2.63 Å. At a charge of +1, with one unpaired electron and 32% of the atoms' spin on one Hg, it has 6 Cl at 2.71 Å. At a charge of 0, it has 6 Cl at 2.80 Å.", "At a charge of +1 the defect can capture a hole from the valence-band top, which frees 2.24 eV. The atoms then move, by 2.0 amu^½ Å in mass-weighted distance, and give 0.60 eV to phonons, so the emission peaks at 1.63 eV. Of that relaxation, 0.29 eV is the correction for the cell's size, mostly for the ions' polarisation beyond it. The motion and its forces are only those within the cell. By the forces that set off that motion, the phonons' mean energy is 26 meV, and so the Huang–Rhys factor is 23. That makes the band 0.30 eV wide at half its height in the cold, and 0.43 eV at 300 K. The two states' parabolas cross 1.1 eV up, which is the classical barrier to capture without light. Any error in HSE06's gap passes into these energies. Stiff modes rule the phonons' mean energy, so the Huang–Rhys factor is a lower bound. The hole is taken from its band's edge, though by this method it first traps itself in this crystal, by 0.43 eV, which would lower the zero-phonon line by as much. In our tests in GaN, this method's emission peaks were 0.15 to 0.9 eV too low.", "No run was made at a negative charge, since the search stops where PBEsol shows no level of the defect's own for more electrons, so such a state isn't ruled out.", "With the Fermi level less than 1.29 eV above the valence-band top its energy is below zero, so it would form until it had pushed the Fermi level back.", "The charge +1 is stable by only 0.07 eV, which is within this method's error, so it may not be stable at all. Each charge's spin was chosen at a k-point that splits degenerate levels, and in PBEsol unless another came close there, so a higher one may be the true one. Only its likeliest places were calculated, so a lower one may have been missed. Only the nearest neighbours are listed, so longer bonds may be left out. HSE06 often makes so wide a gap too narrow, by a few tenths of an eV or, in the widest, by over 2 eV, so levels may lie further from one edge or both than is given, and one just inside the true gap may be missed. The edges' error also passes into the formation energies of charged states, and of those with a shallow or localised carrier."], "on_the_method": {"known_error": "This sort of defect wasn't checked systematically, but donors' levels deeper than 0.1 eV were 0.4 eV from measured ones on average, and anion vacancies' 0.6 eV; formation energies were 0.5 eV off for Schottky and Frenkel pairs, nearly all in halides, and a like calculation of neutral oxygen vacancies was 0.8 eV off."}}, "run_times": {"this_property": ["Our DFT code, r²SCAN single point, 2 runs (12 atoms): 9 s (50 k-points) and 17 s (5×5×5 k-mesh) on 4 vCPUs (Intel Xeon).", "Our DFT code, r²SCAN single point with band energies, 3 runs (12 atoms): from 5 s (50 k-points, bands at 4 k-points) to 10 s (50 k-points, bands at 49 k-points) on 4 vCPUs, summing to 23 s.", "Our DFT code, HSE06 single point with band energies (12 atoms, 50 k-points, bands at 1 k-point): 35 s on 16 vCPUs (AMD EPYC).", "Our DFT code, r²SCAN DFPT Γ-point phonons, permittivity and Born charges with their ground state (12 atoms, 4×4×4 k-mesh, further k-points of its own for the field's response): 29 s on 16 vCPUs (AMD EPYC).", "pydefect, finite-size charge corrections, 12 runs: 2 to 5 s each on 4 vCPUs, summing to 34 s.", "Its runs, timed or not, include those on the perfect crystal, and any on an element, but not those behind its hull of competing phases."]}}